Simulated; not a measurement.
{"formula": "C8H8BF2LiN2O4", "space_group": "P2_1/m", "property": "Seebeck coefficient against doping and temperature", "of": {"carriers": "electrons"}, "method": {"name": "Boltzmann equation at a constant relaxation time, on HSE06's bands with spin–orbit coupling, as our own script fitted them to its levels and r²SCAN's", "program": "The DFT code and BoltzTraP2 26.3.1", "known_error": "In our only tests with gaps over 1 eV in r²SCAN, on three oxides and TiCoSb, whose gaps reach 2.2 eV, it fell short of all 14 measured coefficients, typically by a third. Our checks add no k-points between the lines that a note describes, so a value can occasionally be off by several times what they show, above all where many bands cross near an edge, as in a supercell."}, "notes": ["Each mass is that of one parabolic band with as many electrons and the same conductivity or Seebeck coefficient.", "The values without an axis are for grains of all orientations side by side. In so low a symmetry the axes are the conductivity's principal ones, which are found anew at each doping and temperature.", "While one sign of carrier conducts, the coefficient depends on how the relaxation time changes with energy, and not on its length. The second set of values has scattering in proportion to the density of states, which in doped crystals missed measurements by more, nearly always falling short, and sometimes had the wrong sign.", "The highest power factor is sought among the dopings of 10¹⁷ to 10²¹ per cm³ that give the coefficient the carriers' own sign, and leave the Fermi level within 0.5 eV of the gap.", "Doping only moves the Fermi level in the static crystal's bands, which is crude at 10²¹ per cm³. Phonon drag and polarons are left out, and whether the crystal can be so doped or so heated isn't calculated.", "The remaining notes are on the crystal's structure and ground state.", "The gap in r²SCAN+rVV10 is typically 20 to 30% too narrow, by our tests."], "caution": "Some of these results are doubtful; see the notes after them.", "values": {"net_doping_per_cm3": [1e+18, 1e+19, 1e+20, 1e+21], "seebeck_coefficient_microvolt_per_K": {"300 K": [-756, -558, -358, -151], "600 K": [-765, -567, -367, -158], "900 K": [-768, -569, -370, -160]}, "seebeck_coefficient_with_scattering_by_density_of_states_microvolt_per_K": {"300 K": [-742, -544, -344, -138], "600 K": [-759, -560, -361, -152], "900 K": [-764, -565, -366, -157]}, "seebeck_coefficient_by_axis_microvolt_per_K": {"best conducting": {"300 K": [-752, -554, -354, -146], "600 K": [-762, -564, -364, null], "900 K": [-766, -567, -368, -158]}, "second": {"300 K": [null, null, null, null], "600 K": [null, null, null, null], "900 K": [null, null, null, null]}, "third": {"300 K": [null, null, null, null], "600 K": [-772, -574, -375, -154], "900 K": [-765, -566, -367, -158]}}, "conductivity_over_relaxation_time_1e18_per_ohm_m_s": {"300 K": [null, null, null, null], "600 K": [null, null, null, null], "900 K": [null, null, null, null]}, "conductivity_over_relaxation_time_by_axis_1e18_per_ohm_m_s": {"best conducting": {"300 K": [0.0006, 0.006, 0.059, 0.5], "600 K": [0.00029, 0.0029, 0.028, 0.24], "900 K": [0.00019, 0.0019, 0.018, 0.16]}, "second": {"300 K": [null, null, null, null], "600 K": [null, null, null, null], "900 K": [null, null, null, null]}, "third": {"300 K": [null, null, null, null], "600 K": [0.00023, 0.0023, 0.022, 0.2], "900 K": [0.00015, 0.0015, 0.015, 0.13]}}, "fermi_level_above_the_conduction_band_bottom_eV": {"300 K": [-0.2, -0.14, -0.08, -0.02], "600 K": [-0.43, -0.31, -0.19, -0.06], "900 K": [-0.66, -0.48, -0.3, -0.11]}, "conductivity_mass_in_electron_masses": {"300 K": [null, null, null, null], "600 K": [null, null, null, null], "900 K": [null, null, null, null]}, "seebeck_mass_in_electron_masses": {"300 K": [7.6, 7.6, 7.5, 6.1], "600 K": [4.1, 4.1, 4.0, 3.3], "900 K": [2.8, 2.8, 2.7, 2.2]}, "highest_power_factor_over_relaxation_time_1e10_W_per_m_K2_s": {"300 K": null, "600 K": null, "900 K": null}, "doping_at_that_power_factor_per_cm3": {"300 K": null, "600 K": null, "900 K": null}, "seebeck_coefficient_at_that_power_factor_microvolt_per_K": {"300 K": null, "600 K": null, "900 K": null}, "gap_of_these_bands_eV": 5.59}, "structure": {"cell": {"a": 6.195, "b": 15.369, "c": 6.029, "beta": 115.08}, "sites": [["Li", "2e", 0.1846, 0.25, 0.4285], ["B", "2e", 0.6415, 0.25, 0.9575], ["C", "4f", 0.0764, 0.6089, 0.3712], ["C", "4f", 0.1105, 0.5275, 0.03], ["C", "4f", 0.2271, 0.5539, 0.3006], ["C", "4f", 0.4305, 0.2002, 0.1634], ["O", "4f", 0.3341, 0.1568, 0.2631], ["O", "4f", 0.4493, 0.6729, 0.956], ["N", "4f", 0.0425, 0.1524, 0.571], ["H", "4f", 0.0667, 0.5854, 0.9148], ["H", "4f", 0.2443, 0.0092, 0.9956], ["H", "4f", 0.2696, 0.4957, 0.4158], ["H", "4f", 0.393, 0.5895, 0.3446], ["F", "2e", 0.5485, 0.25, 0.7046], ["F", "2e", 0.8874, 0.25, 0.0605]], "relaxed_in": "r²SCAN+rVV10", "starting_structure": "a measured one from the Crystallography Open Database"}, "ground_state": {"method": "r²SCAN+rVV10", "program": "dft", "energy_above_hull_meV_per_atom": 227, "magnetic_order": "none"}, "notes_on_the_results": {"notes": ["The electrons are so heavy that they may hop rather than move in bands, which the calculation assumes.", "The bands are r²SCAN's, corrected by a fit to HSE06's own levels at 35 k-points. Near the edges the fit misses a point that is left out of it by about 3 meV, on average.", "The bands have a gap of 5.59 eV, against a gap of 4.22 eV in r²SCAN with spin–orbit coupling.", "The sums count the calculated bands' states within 1.2 eV of the band edges, with BoltzTraP2's limit on the Fermi function's argument (fd._FD_XMAX) set to 60. For the second set, our script finds the mean squared velocity at each energy in bins of 0.005 meV, on up to eight randomly shifted k-meshes.", "BoltzTraP2 interpolated the bands from 180 k-points that symmetry leaves distinct, and misses further points near the edges by about 1 meV. The crystal's lattice planes lie up to 15.4 Å apart, so each k-point near a band edge was put on a line of 16 across the zone, at right angles to those planes. As a check, the sums were repeated with lines of half as many, and with a Fourier series that is smoother from one line to the next, each time with other random shifts. That changes the given tables of Seebeck coefficients and conductivities by 5% or less, with a coefficient's size taken as at least 86 μV/K and at most 500. Any that it changes by over 5%, or doesn't give, is null, as is an axis's coefficient wherever its conductivity is. So is any mass or power factor that rests on one, or itself changes by over 10%, or whose best doping isn't settled.", "The remaining notes are on the crystal's structure and ground state.", "Its volume ends 6% smaller than in the measured structure from which it began."]}, "run_times": {"this_property": ["r²SCAN single point, 2 runs (52 atoms): 9 s (20 k-points) and 18 s (72 k-points) on 16 vCPUs (AMD EPYC).", "r²SCAN single point with band energies, 2 runs (52 atoms, 20 k-points): 12 s (bands at 26 k-points) and 22 s (bands at 60 k-points) on 16 vCPUs (AMD EPYC).", "r²SCAN+SOC single point with band energies, 3 runs (52 atoms, 20 k-points): from 41 s (bands at 6 k-points) to 70 s (bands at 40 k-points) on 16 vCPUs (Intel Xeon), summing to 2.9 min.", "Gaussian-process model of a hybrid's correction to the bands, 3 runs: 1 s each on 4 vCPUs (AMD EPYC), summing to 3 s.", "HSE06+SOC single point with band energies, 4 runs (52 atoms, 10 k-points, light settings): from 1.9 min (bands at 5 k-points) to 3.3 min (bands at 9 k-points) on 32 vCPUs (Intel Xeon), summing to 10 min.", "r²SCAN+SOC single point with band energies, 2 runs (52 atoms, 20 k-points, bands at 78 k-points): 84 s to 3.4 min each on 16 vCPUs (Intel Xeon).", "BoltzTraP2, band interpolation and Boltzmann transport, 3 runs (52 atoms, 12 bands): from 14 s (100 irreducible k-points) to 26 s (180 irreducible k-points) on 4 vCPUs (Intel Xeon), summing to 60 s.", "Together these used 7.9 vCPU-hours."]}}